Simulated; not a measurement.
{"formula": "C12H30Cl3CoN6", "space_group": "R-3", "property": "refractive index and optical absorption", "method": {"name": "r²SCAN+rVV10 by independent particles, moved to HSE06's gap, without excitons, local fields, phonons or spin–orbit coupling", "program": "dft"}, "notes": ["The onsets rest on HSE06's gap, which is too narrow in such crystals, and leave out excitons, which lower a real edge and so take back much of that error, or reverse it. In our two tests, that gap lay 0.3 and 0.4 eV above the measured edge of absorption.", "Coordinates of k are in the reciprocal axes of the conventional cell.", "The remaining notes are on the crystal's structure and ground state.", "In a crystal of molecules, the gap in r²SCAN+rVV10 was typically 35 to 45% narrower than by G₀W₀ in our tests."], "caution": "Some of these results are doubtful; see the notes after them.", "structure": {"cell": {"a": 9.018, "c": 18.615}, "sites": [["N", "18f", 0.1004, 0.2184, 0.9455], ["H", "18f", 0.0171, 0.7544, 0.2568], ["H", "18f", -0.0069, 0.2783, 0.6131], ["H", "18f", 0.0263, 0.8304, 0.691], ["H", "18f", 0.0135, 0.4504, 0.7581], ["H", "18f", 0.0583, 0.1907, 0.8934], ["Co", "3a", 0, 0, 0], ["C", "18f", -0.0081, 0.3792, 0.6451], ["C", "18f", 0.0027, 0.7117, 0.9449], ["Cl", "3b", 0, 0, 0.5], ["Cl", "6c", 0, 0, 0.1961]], "relaxed_in": "r²SCAN+rVV10", "starting_structure": "a measured one from the Crystallography Open Database"}, "values": {"refractive_index_at_long_wavelengths": 1.69, "electronic_permittivity": 2.85, "refractive_index_at_589_nm": 1.71, "refractive_index_at_589_nm_by_polarisation": {"across c": 1.73, "along c": 1.69}, "birefringence_at_long_wavelengths": 0.033, "birefringence_at_589_nm": 0.038, "abbe_number": 41, "onset_of_direct_absorption_at_1_per_μm_eV": 3.86, "onset_above_band_gap_eV": 0.03, "onset_of_direct_absorption_at_10_per_μm_eV": 4.98, "direct_absorption_at_589_nm_per_μm": 0, "efficiency_of_an_ideal_solar_cell_0.5_μm_thick_by_direct_absorption_percent": 0.1}, "ground_state": {"method": "r²SCAN+rVV10", "program": "dft", "energy_above_hull_meV_per_atom": 122, "magnetic_order": "none"}, "notes_on_the_results": {"notes": ["The shift to HSE06's gap, of 1.21 eV, is probably set by d or f levels. It would then be false for the other transitions, and this spectrum far from the real one.", "Every transition is moved up by 1.21 eV, which makes the least direct gap 3.83 eV, as in HSE06. That is also its band gap.", "The transition across r²SCAN+rVV10's least direct gap, at the zone-boundary point k = (0, 0.5, 1), is forbidden or nearly so: its Kane energy 2|p|²/m is under 0.01 eV. The first transition at that point whose mean Kane energy is 1 eV or more lies 2.36 eV higher.", "Up to 11 eV, the mean ε₂, smoothed by 0.1 eV, has 6 peaks, of which the lowest in energy and the most prominent are 0.78 at 5.1 eV, 3.7 at 6.2 eV, 1.6 at 7.1 eV and 1.8 at 9.4 eV.", "If this gap lies between the filled and the empty d levels of Co, HSE06 may overstate it, since in pyrite it sets such levels over 1 eV farther apart than GW does (Zhang and Jiang, 2021, Front. Chem. 9, 747972). The onsets would then be too high, and the index too low.", "The remaining notes are on the crystal's structure and ground state.", "The crystal's relaxation moved far from the starting structure.", "Its volume ends 6% larger and its cell's c ends 11% longer than in the measured structure from which it began, which is beyond the usual error."], "on_the_method": {"known_error": "In our test on pyrite, in which so large a shift was set by d levels, this method put the edge of absorption over 1 eV too high."}}, "run_times": {"this_property": ["HSE06 single point with band energies (52 atoms, 3×3×3 k-mesh, bands at 4 k-points): 43 s on 16 vCPUs (AMD EPYC).", "r²SCAN+rVV10 single point with independent-particle optics (52 atoms, 50 k-points, 193 bands, k·p interpolation between the k-points): 24 s on 16 vCPUs (AMD EPYC).", "r²SCAN+rVV10 single point with independent-particle optics (52 atoms, 50 k-points, 1 k-point for the optics, 75 empty bands): 15 s on 16 vCPUs (AMD EPYC).", "Together these used 22 vCPU-minutes."]}}